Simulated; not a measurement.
{"material": "amorphous Si₈₄B₁₆ oxynitride with 74% N", "nominal_atomic_percent": {"B": 6.66, "N": 43.19, "O": 15.17, "Si": 34.98}, "how_its_cells_were_made": "The learned potential PET-MAD-S 1.6 cooled 6 melts of about 102 atoms (starting temperature 4000 to 4300 K) at 110 to 120 K/ps, with its pressure corrected to DFT's, to 45% of their starting temperature, and then to 300 K in a few ps. VASP, in r²SCAN+rVV10 without spin, then relaxed each glass's atoms and volume at 0 K. Springs kept the hot anions from pairing. So fast a quench leaves more disorder than a real glass has, and the composition may really crystallise or unmix.", "cell": "Number 1 of 6. One cell's values scatter about the glass's.", "atoms_in_the_cell": {"B": 7, "N": 45, "O": 15, "Si": 36}, "structure": {"method": "A learned potential's quench, last relaxed in r²SCAN+rVV10 by our DFT code.", "cubic_cell_side_angstrom": 10.563, "positions_angstrom": {"B": [[5.8, 3.06, 0.9], [10.43, 3.22, 7.71], [8.18, 3.92, 1.11], [6.87, 4.08, 9.21], [2.28, 9.19, 6.83], [3.83, 5.63, 3.83], [3.98, 3.32, 2.69]], "N": [[5.72, 1.73, 0.36], [7.02, 5.44, 8.83], [8.77, 9.48, 5.18], [6.74, 9.79, 0.88], [9.18, 1.6, 4.14], [9.69, 6.79, 8.37], [3.87, 10.22, 4.55], [6.54, 0.37, 4.3], [4.5, 5.57, 10.25], [3.23, 3.85, 6.77], [1.76, 0.76, 2.62], [5.74, 8.46, 3.3], [1.97, 5.35, 8.86], [4.39, 6.45, 4.88], [8.98, 4.07, 4.47], [3.79, 6.25, 2.47], [0.63, 2.33, 0.49], [4.4, 6.14, 7.59], [4.56, 10.24, 9.39], [6.65, 2.88, 8.41], [4.35, 1.99, 3.39], [3.1, 7.84, 9.83], [1.1, 8.67, 6.1], [1.74, 6.42, 0.8], [5.84, 8.28, 5.77], [1.35, 5.97, 6.56], [2.48, 0.15, 7.25], [6.35, 6.74, 1.37], [1.71, 8.69, 1.75], [9.78, 6.94, 4.74], [9.83, 4.4, 8.23], [5.05, 1.32, 6.32], [8.82, 2.79, 1.67], [3.53, 4.23, 3.88], [9.84, 10.53, 1.29], [8.32, 8.0, 2.44], [7.97, 1.61, 6.37], [7.13, 3.63, 0.07], [7.21, 6.1, 3.97], [0.73, 2.24, 8.23], [4.15, 10.24, 1.68], [5.21, 3.94, 1.84], [3.5, 8.53, 7.17], [2.32, 1.85, 5.41], [8.44, 1.05, 10.1]], "O": [[0.54, 8.52, 9.73], [1.77, 0.24, 9.76], [6.23, 3.13, 5.28], [8.06, 5.57, 6.45], [5.67, 7.84, 8.98], [3.11, 2.12, 9.28], [9.59, 9.43, 7.76], [1.74, 6.89, 3.89], [10.45, 2.98, 6.31], [2.9, 3.08, 1.73], [0.07, 0.53, 6.15], [8.51, 5.14, 1.65], [0.03, 9.22, 3.51], [8.57, 8.72, 10.01], [0.56, 3.23, 3.01]], "Si": [[2.85, 6.1, 10.1], [1.5, 1.89, 9.69], [6.41, 2.29, 6.76], [5.49, 9.56, 4.56], [9.25, 8.4, 3.87], [7.06, 2.0, 9.89], [8.58, 5.67, 4.92], [3.53, 0.69, 5.89], [8.54, 5.58, 7.99], [3.5, 0.46, 2.95], [0.89, 7.07, 5.3], [1.7, 8.1, 0.18], [9.63, 1.58, 0.71], [0.48, 5.72, 8.08], [5.9, 7.16, 4.4], [8.39, 10.03, 0.37], [3.07, 3.38, 5.26], [10.16, 9.58, 6.26], [5.54, 1.78, 4.57], [9.73, 8.37, 8.95], [2.87, 5.31, 7.36], [5.2, 0.07, 0.54], [9.04, 2.67, 5.5], [7.7, 6.37, 2.32], [6.62, 8.43, 1.88], [0.71, 9.99, 2.26], [4.98, 5.65, 1.36], [8.12, 0.49, 4.93], [4.49, 7.35, 6.36], [4.23, 8.62, 8.85], [1.21, 1.51, 6.7], [9.53, 3.0, 3.22], [1.51, 2.36, 2.01], [3.17, 0.51, 8.93], [5.46, 6.22, 8.93], [2.25, 7.07, 2.33]]}}, "density": {"method": "The volume that VASP's r²SCAN+rVV10 gave after the learned potential's quench.", "known_error": "It was 4% from the measured density (root mean square) in 45 oxide glasses and dense films.", "g_per_cm3": 2.76}, "thermal_conductivity": {"method": "Calculated by the harmonic theory of Allen and Feldman, in r²SCAN+rVV10 without spin, by our plane-wave PAW DFT code. That relaxed the cell's atoms again at its volume, to 0.003 eV/Å, and found its force constants by perturbation theory, at 500 eV and Γ. They were interpolated to 4×4×4 wavevectors, with the long-ranged forces of the Born charges. A mode's diffusivity sums its couplings to the others by the heat flux, and we gave that sum's delta function a Gaussian's standard deviation of 1.9 meV, which is four spacings of the lower half of the modes. The modes have Bose–Einstein statistics, and the structure is frozen at every temperature. Anharmonicity, the long free paths of sound waves, any electrons' heat and a film's interfaces are left out.", "known_error": "It usually reads low, and it failed its check on films. For about 55 bulk oxide glasses at room temperature, it gave a median 0.8 of the measured value, and 0.65 to 1.1 for eight in ten. About a quarter of those were measured as diffusivities, which we multiplied by our own heat capacities. For 19 oxide and nitride films the median was 0.8 too, but that range was 0.5 to 1.6, and it predicted the changes between one laboratory's films no better than assuming none. In–Zn and In–Ga–Zn oxides read 0.45 to 0.75, and no oxide of Hf or Zr could be checked. Other temperatures are nearly unchecked, and the cold values can be much lower still, as Si₃N₄'s was at 100 K.", "cautions": ["Some of these results are doubtful; see the notes after them."], "at_300_k_w_per_m_k": 1.16, "along_x_y_and_z_at_300_k_w_per_m_k": [1.14, 1.15, 1.18], "by_temperature_w_per_m_k": {"100 K": 0.441, "150 K": 0.694, "200 K": 0.891, "250 K": 1.04, "300 K": 1.16, "400 K": 1.32, "500 K": 1.42, "600 K": 1.49}, "notes_on_the_results": {"cautions": ["In this cell, halving or doubling the Gaussian changes the value at 100 K by 15%."]}}, "dielectric_response": {"method": "Perturbation theory in r²SCAN+rVV10 by our DFT code, on a shifted 2×2×2 mesh, with the ions' part from the harmonic modes at Γ. One soft mode can dominate that part in a cell.", "known_error": "These weren't themselves checked against measurements. In 356 oxide cells both constants were a median 2% above those of a method in VASP, whose static constant erred by about 25% against measured oxides. That one was 1.6 to 1.8 times too high for five of nine films with much La or Zr, and only 0.4 to 0.6 of the four highest measured constants, those of Nb₂O₅, SrTa₂O₆, LaLuO₃ and a bismuth borate.", "electronic_dielectric_constant": 3.53, "static_dielectric_constant": 6.78, "mean_born_charges_e": {"B": 2.19, "N": -2.26, "O": -1.88, "Si": 3.18}}, "run_times": ["r²SCAN+rVV10 relaxation, perturbation theory with a field and Allen–Feldman sums in our DFT code (103 atoms): 341 s on 16 vCPUs (AMD EPYC)."]}